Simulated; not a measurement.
{"formula": "Y2CuIn", "space_group": "Fm-3m", "property": "plasma frequency and Fermi velocity", "method": {"name": "r²SCAN", "program": "The DFT code and BoltzTraP2 26.3.1", "known_error": "In our tests on 28 metals, its plasma frequencies missed the measured ones by 13% in the median and were mostly too high, most of all in the magnets Fe and FeSn, at 1.7 and 2.6 times the measured."}, "notes": ["BoltzTraP2 interpolated the bands from 195 irreducible k-points. The sums over the Fermi surface are at 300 K, without spin–orbit coupling. The plasma frequency is Drude's, unscreened. All electrons are taken to have one mean free path λ, which isn't calculated. Correlations that make electrons heavier are left out."], "caution": "The crystal's structure or ground state is in some doubt; see the notes after the results.", "values": {"plasma_frequency_eV": 2.94, "rms_fermi_velocity_1e5_m_per_s": 3.54, "resistivity_times_mean_free_path_1e-16_ohm_m2": 21.1}, "structure": {"cell": {"a": 7.28}, "sites": [["Y", "8c", 0.25, 0.25, 0.25], ["Cu", "4a", 0, 0, 0], ["In", "4b", 0.5, 0.5, 0.5]], "relaxed_in": "r²SCAN", "starting_structure": "a calculated one from the Alexandria database"}, "ground_state": {"method": "r²SCAN", "program": "dft", "energy_above_hull_meV_per_atom": 78, "magnetic_order": "none"}, "notes_on_the_results": {"notes": ["On their own k-mesh, these sums have 0.63 states per eV and atom at the Fermi level.", "The remaining notes are on the crystal's structure and ground state.", "Another structure of this formula, one from Alexandria in space group P4/mmm, lies 33 meV per atom below the crystal."]}, "run_times": {"this_property": ["r²SCAN single point with band energies, 5 runs (4 atoms, 8×8×8 k-mesh): from 4 s (bands at 35 k-points) to 17 s (bands at 84 k-points) on 4 vCPUs, summing to 57 s.", "BoltzTraP2, band interpolation and Boltzmann transport, 3 runs (4 atoms, 3 bands): from 6 s (195 irreducible k-points) to 7 s (84 irreducible k-points) on 4 vCPUs (AMD EPYC), summing to 20 s.", "Together these used 5.1 vCPU-minutes."]}}